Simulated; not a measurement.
{"formula": "Pb5Ti5O14", "space_group": "P1", "property": "point defect", "of": {"defect": "Cl on O's site", "site": ["O", "1a", 0.4219, 0.7766, 0.8882]}, "method": {"name": "HSE06 supercell at one k-point, with the atoms held where r²SCAN left them after a search in PBEsol, and corrected for its size", "program": "VASP 6.6.1, with our DFT code for the band gap and the permittivities, and pydefect 0.10.1 for the correction"}, "notes": ["Only the nearest neighbours are listed, so longer bonds may be left out."], "caution": "Some of these results are doubtful; see the notes after them.", "values": {"host_band_gap_eV": 1.38, "stable_charges": [1, 0], "further_charges_may_be_stable": true, "transition_levels": [{"charges": "+1/0", "above_valence_band_eV": 0.59, "below_conduction_band_eV": 0.79}]}, "structure": {"cell": {"a": 6.003, "b": 7.093, "c": 8.505, "alpha": 77.42, "beta": 72.6, "gamma": 82.58}, "sites": [["Pb", "1a", 0, 0, 0], ["Pb", "1a", 0.1799, 0.8269, 0.6375], ["Pb", "1a", 0.4112, 0.6271, 0.2199], ["Pb", "1a", 0.6113, 0.429, 0.8156], ["Pb", "1a", 0.8039, 0.2216, 0.4088], ["Ti", "1a", 0.0509, 0.5223, 0.0145], ["Ti", "1a", 0.226, 0.3504, 0.602], ["Ti", "1a", 0.4351, 0.1352, 0.2098], ["Ti", "1a", 0.6155, 0.9598, 0.7982], ["Ti", "1a", 0.8335, 0.7419, 0.4054], ["O", "1a", -0.0089, 0.2037, 0.6751], ["O", "1a", -0.0026, 0.6831, 0.1817], ["O", "1a", 0.0916, 0.5857, 0.4852], ["O", "1a", 0.1903, 0.4918, 0.7851], ["O", "1a", 0.2039, 0.9879, 0.285], ["O", "1a", 0.3009, 0.3761, 0.0868], ["O", "1a", 0.3989, 0.2881, 0.3832], ["O", "1a", 0.4219, 0.7766, 0.8882], ["O", "1a", 0.4803, 0.1863, 0.6861], ["O", "1a", 0.6016, 0.0802, 0.9836], ["O", "1a", 0.6103, 0.5847, 0.4809], ["O", "1a", 0.6917, 0.9776, 0.2868], ["O", "1a", 0.7962, 0.8851, 0.5879], ["O", "1a", 0.7973, 0.3976, 0.0805]], "relaxed_in": "r²SCAN", "starting_structure": "a calculated one from the Alexandria database"}, "ground_state": {"method": "r²SCAN", "program": "our DFT code", "energy_above_hull_meV_per_atom": 104, "magnetic_order": "none"}, "notes_on_the_results": {"notes": ["Charges from +1 to −1 were calculated, in a supercell of 72 atoms whose images lie 9.8 Å apart. There, at one mean-value k-point, away from Γ, VASP relaxed twelve defect structures with PBEsol, and then, with r²SCAN, the best at each charge that the defect held. A relaxation stops, often at its first step in the second functional, once it is predicted to gain under 4 meV more in the first or 8 meV in the second, and that gain is counted. One that runs out of steps may have up to 50 meV left. The size correction (after Kumagai and Oba) uses a static permittivity of 18 to 66 by axis. Of three sites it is on the one that is lowest at a charge of +1, by 1.02 and 1.08 eV in PBEsol. Its other charges were started only there, and on another site its levels may differ. Of the 14 sites that O has, only three were calculated.", "VASP then ran HSE06 on two of the defect's structures and on the perfect cell, with the atoms held. Those are the states that were stable in r²SCAN or might become so, and the hybrid hasn't tested any other charge. The valence-band top is the perfect cell's highest level, moved by r²SCAN's step from its k-point to the true top, and the gap of 1.4 eV is HSE06's by our DFT code. These values leave out spin–orbit coupling, which widens the ground state's gap by 0.06 eV.", "As the Fermi level rises through the gap, the defect's charge goes from +1 to 0. (+1/0) lies 0.59 eV above the valence-band top and 0.79 eV below the conduction-band bottom. No negative state was found to be stable in the gap (but no starting structure put a second electron into the first one's distortion).", "Counting from the valence-band top, the study from r²SCAN's energies, in the same gap, has (+1/0) at 1.03 eV. That study's energy at a charge of 0 isn't plain r²SCAN's, whose self-interaction tends to spread a carrier. The trapped electron's energy is taken from its orbital, as calculated in the same structure without that carrier.", "At a charge of +1, it has 1 Ti at 2.38 Å and 1 Pb at 2.88 Å, where O had 1 Ti at 1.75 Å and 1 Pb at 2.70 Å, and one Ti atom has moved 0.7 Å away from the defect's site. At a charge of 0, with one unpaired electron and 78% of the atoms' spin on one Ti, it has 1 Ti at 2.41 Å and 2 Pb at 2.88 to 2.92 Å, where O had 1 Ti at 1.75 Å and 2 Pb at 2.70 to 2.77 Å, and one Ti atom has moved 0.7 Å away from the defect's site.", "At a charge of 0, HSE06 leaves a force of 1.2 eV/Å, net of any in the perfect cell, on an atom, so that state might gain up to some tenths of an eV by relaxing. With self-interaction taken out, the study in r²SCAN traps an electron 0.35 eV from the conduction-band bottom, at a charge of 0. Methods can differ by half an eV or more on such a carrier, even on one structure.", "At a charge of −1 the extra electrons spread widely from each of the search's usual starting structures that settled in PBEsol, whose conduction band lies too low. So three distorted starting structures were relaxed again at a k-point where that band lies 0.14 eV higher. None gave a settled structure with those electrons localised in the gap. A DX centre isn't ruled out.", "The remaining notes are on the crystal's structure and ground state.", "At its size, the gap in r²SCAN is typically 20 to 40% too narrow, by our tests, and can be under half the real one."], "on_the_method": {"known_error": "Twenty donors' levels were 0.13 eV from measured ones on average, but the eight deeper than 0.1 eV were 0.3 off and the worst 1.2."}}, "run_times": {"this_property": ["Our DFT code, r²SCAN single point (24 atoms, 32 k-points): 29 s on 4 vCPUs (AMD EPYC).", "Our DFT code, r²SCAN single point (24 atoms, 120 k-points): 26 s on 16 vCPUs (AMD EPYC).", "Our DFT code, HSE06 single point with band energies (24 atoms, 48 k-points, bands at 6 k-points): 5.8 min on 32 vCPUs (AMD EPYC).", "Our DFT code, r²SCAN single point with band energies (24 atoms, 60 k-points, bands at 4 k-points): 18 s on 16 vCPUs (AMD EPYC).", "Our DFT code, r²SCAN DFPT Γ-point phonons, permittivity and Born charges with their ground state (24 atoms, 75 k-points, further k-points of its own for the field's response): 4.3 min on 16 vCPUs (AMD EPYC).", "pydefect, finite-size charge corrections, 18 runs: 2 to 3 s each on 4 vCPUs, summing to 45 s.", "Its runs, timed or not, include those on the perfect crystal, and the semilocal search for the defect's structures."]}}